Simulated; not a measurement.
{"formula": "HfTiZn4", "space_group": "F-43m", "property": "plasma frequency and Fermi velocity", "method": {"name": "r²SCAN", "program": "The DFT code and BoltzTraP2 26.3.1", "known_error": "In our tests on 28 metals, its plasma frequencies missed the measured ones by 13% in the median and were mostly too high, most of all in the magnets Fe and FeSn, at 1.7 and 2.6 times the measured."}, "notes": ["BoltzTraP2 interpolated the bands from 195 irreducible k-points. The sums over the Fermi surface are at 300 K, without spin–orbit coupling. The plasma frequency is Drude's, unscreened. All electrons are taken to have one mean free path λ, which isn't calculated. Correlations that make electrons heavier are left out.", "These are the figures of the magnetic order that is given, and can change much with that order.", "The remaining notes are on the crystal's structure and ground state.", "r²SCAN can give a metal moments that are too large, or that the real one lacks, and can choose the wrong order."], "structure": {"cell": {"a": 7.186}, "sites": [["Hf", "4a", 0, 0, 0], ["Ti", "4c", 0.25, 0.25, 0.25], ["Zn", "16e", 0.6249, 0.6249, 0.6249]], "relaxed_in": "r²SCAN", "starting_structure": "a calculated one from the Alexandria database"}, "values": {"plasma_frequency_eV": 3.79, "rms_fermi_velocity_1e5_m_per_s": 4.78, "resistivity_times_mean_free_path_1e-16_ohm_m2": 17.4, "spin_polarisation_of_current_percent": -4}, "ground_state": {"method": "r²SCAN", "program": "dft", "energy_above_hull_meV_per_atom": 0, "magnetic_order": "ferromagnetic"}, "notes_on_the_results": {"notes": ["The mean plasma frequency is 2.62 eV for the majority spin and 2.74 eV for the minority spin, which add in squares. In these sums the two spins have 0.23 and 0.15 states per eV and atom, with root-mean-square velocities of 4.25 and 5.49 × 10⁵ m/s. With one relaxation time, the current's spin polarisation is 4%, in favour of the minority spin."]}, "run_times": {"this_property": ["r²SCAN single point with band energies, 2 runs (6 atoms, 1,024 k-points, spin-polarised): 20 s (bands at 35 k-points) and 26 s (bands at 84 k-points) on 4 vCPUs (AMD EPYC).", "r²SCAN single point with band energies, 3 runs (6 atoms, 1,024 k-points, spin-polarised): from 14 s (bands at 195 k-points) to 23 s (bands at 320 k-points) on 16 vCPUs (AMD EPYC), summing to 59 s.", "BoltzTraP2, band interpolation and Boltzmann transport, 3 runs (6 atoms, 8 bands): from 10 s (195 irreducible k-points) to 15 s (35 irreducible k-points) on 4 vCPUs (Intel Xeon), summing to 37 s.", "Together these used 21 vCPU-minutes."]}}